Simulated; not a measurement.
{"formula": "Ba2Zn2ClF7", "space_group": "P2_1/m", "property": "phonon spectrum", "method": {"name": "harmonic phonons by finite displacements in r²SCAN", "program": "The DFT code for the forces and phonopy 4.13 for the interpolation, with our own scripts for the force constants and sums", "known_error": "In our tests of r²SCAN on insulators without moments, the highest optical frequency at Γ, without any longitudinal shift, was typically 1.3% from the measured one (91 crystals) and the entropy at 298 K 1.2% (62), with nine in ten within about 6 and 4%, but one soft polar mode was 30% too low."}, "notes": ["The force constants are from frozen waves at 8 distinct wavevectors, on a superlattice that is at least 11 Å across.", "The LO–TO splitting is from Born charges and ε∞ found by perturbation theory with r²SCAN.", "The optical frequencies at Γ are without the shift of the longitudinal modes.", "The sums over the modes are given whether or not the crystal survives to each temperature, and leave out anharmonicity and thermal expansion.", "An instability between the calculated wavevectors could be missed, as could a weak one to a uniform strain.", "The Debye temperature is that of a Debye spectrum with the same mean frequency, and can lie far from the usual one, which rests on the sound waves.", "The dispersion's lines are in the reciprocal axes of the conventional cell, and run from Γ up to the wave that doubles the primitive cell. A point with * is interpolated, which is least sure for the lowest branches, and can make a real mode imaginary. At ζ = 0 the longitudinal modes have their shift for that direction.", "Wavevectors q are in the reciprocal axes of the conventional cell.", "The remaining notes are on the crystal's structure and ground state.", "The gap of a halide in r²SCAN is typically 25 to 35% too narrow, by our tests."], "caution": "Some of these results are doubtful; see the notes after them.", "structure": {"cell": {"a": 7.668, "b": 5.797, "c": 8.923, "beta": 106.9}, "sites": [["Ba", "2e", 0.1662, 0.25, 0.4107], ["Ba", "2e", 0.2017, 0.25, 0.9267], ["Zn", "2e", 0.6724, 0.25, 0.2662], ["Zn", "2e", 0.6851, 0.25, 0.8281], ["Cl", "2e", 0.62, 0.25, 0.5311], ["F", "2e", 0.7544, 0.25, 0.0678], ["F", "4f", 0.1271, 0.5075, 0.1587], ["F", "4f", 0.1396, 0.5014, 0.6549], ["F", "4f", 0.493, 0.0024, 0.1702]], "relaxed_in": "r²SCAN", "starting_structure": "a measured one from the Crystallography Open Database"}, "values": {"has_imaginary_modes": null, "highest_frequency_cm-1": 507, "optical_frequencies_at_gamma_cm-1": [27, 34, 54, 65, 68, 80, 83, 83, 89, 94, 98, 101, 104, 110, 113, 121, 124, 125, 126, 130, 134, 135, 137, 140, 148, 157, 161, 163, 167, 168, 183, 184, 188, 188, 196, 200, 209, 212, 214, 216, 219, 221, 227, 240, 241, 241, 242, 245, 252, 259, 264, 265, 282, 282, 289, 298, 309, 334, 341, 347, 348, 396, 397, 414, 415, 416, 443, 492, 498], "highest_longitudinal_frequency_at_gamma_cm-1": 503, "frequencies_at_zone_boundary_cm-1": {"q = (0, 0, 1/2)": [18, 37, 38, 41, 51, 54, 67, 74, 83, 83, 84, 86, 88, 97, 99, 103, 119, 122, 122, 124, 125, 132, 133, 134, 134, 137, 143, 151, 155, 161, 168, 169, 179, 180, 184, 190, 192, 197, 201, 203, 207, 217, 218, 221, 228, 231, 238, 239, 241, 246, 252, 257, 266, 268, 278, 282, 292, 296, 306, 315, 337, 338, 346, 386, 391, 395, 412, 413, 417, 457, 487, 506], "q = (1/2, 0, 1/2)": [30, 35, 57, 58, 61, 63, 63, 71, 72, 82, 82, 86, 90, 98, 106, 109, 113, 121, 121, 122, 122, 127, 129, 136, 138, 139, 145, 153, 153, 153, 164, 172, 173, 182, 188, 193, 193, 197, 200, 201, 209, 215, 215, 216, 225, 225, 240, 241, 248, 251, 255, 257, 263, 269, 274, 276, 279, 308, 309, 329, 331, 336, 342, 346, 395, 404, 414, 418, 424, 456, 491, 507], "q = (1/2, 0, 0)": [32, 34, 37, 46, 51, 57, 63, 65, 84, 84, 85, 85, 95, 96, 101, 105, 109, 114, 121, 122, 126, 127, 129, 131, 135, 140, 140, 153, 156, 160, 160, 170, 172, 180, 180, 190, 197, 200, 204, 206, 211, 213, 220, 220, 226, 229, 234, 242, 248, 249, 252, 257, 257, 264, 274, 275, 282, 306, 306, 326, 328, 336, 348, 355, 393, 410, 414, 418, 428, 444, 498, 503], "q = (0, 1/2, 1/2)": [55, 55, 60, 60, 74, 74, 78, 78, 86, 86, 90, 90, 101, 101, 106, 106, 112, 112, 122, 122, 127, 127, 134, 134, 147, 147, 148, 148, 152, 152, 174, 174, 178, 178, 183, 183, 196, 196, 203, 203, 221, 221, 223, 223, 228, 228, 240, 240, 246, 246, 252, 252, 266, 266, 269, 269, 304, 304, 327, 327, 341, 341, 356, 356, 377, 377, 400, 400, 462, 462, 487, 487], "q = (0, 1/2, 0)": [58, 58, 67, 67, 71, 71, 75, 75, 82, 82, 92, 92, 99, 99, 104, 104, 116, 116, 120, 120, 127, 127, 129, 129, 135, 135, 143, 143, 161, 161, 171, 171, 180, 180, 187, 187, 198, 198, 204, 204, 221, 221, 225, 225, 228, 228, 244, 244, 247, 247, 251, 251, 264, 264, 270, 270, 301, 301, 326, 326, 342, 342, 361, 361, 378, 378, 398, 398, 474, 474, 476, 476], "q = (1/2, 1/2, 0)": [60, 60, 65, 65, 73, 73, 76, 76, 79, 79, 88, 88, 99, 99, 111, 111, 118, 118, 123, 123, 126, 126, 127, 127, 141, 141, 144, 144, 159, 159, 170, 170, 178, 178, 188, 188, 206, 206, 208, 208, 216, 216, 226, 226, 234, 234, 238, 238, 244, 244, 252, 252, 256, 256, 271, 271, 303, 303, 327, 327, 335, 335, 371, 371, 379, 379, 398, 398, 468, 468, 475, 475], "q = (1/2, 1/2, 1/2)": [60, 60, 63, 63, 73, 73, 80, 80, 88, 88, 94, 94, 103, 103, 106, 106, 116, 116, 121, 121, 129, 129, 132, 132, 141, 141, 149, 149, 155, 155, 170, 170, 176, 176, 185, 185, 201, 201, 208, 208, 219, 219, 223, 223, 232, 232, 238, 238, 244, 244, 248, 248, 264, 264, 272, 272, 301, 301, 317, 317, 349, 349, 361, 361, 380, 380, 398, 398, 459, 459, 485, 485]}, "dispersion_cm-1": {"(ζ, 0, 0)": {"ζ = 0": [0, 0, 0, 27, 33, 54, 67, 68, 80, 83, 83, 91, 94, 101, 104, 110, 111, 121, 121, 124, 126, 130, 130, 134, 136, 137, 140, 148, 157, 161, 163, 168, 170, 183, 184, 188, 196, 200, 200, 211, 212, 214, 216, 221, 227, 236, 240, 241, 242, 243, 245, 257, 259, 263, 265, 282, 283, 297, 309, 329, 334, 341, 348, 354, 397, 414, 415, 416, 420, 444, 498, 503], "ζ = 1/4*": [22, 23, 29, 39, 48, 52, 61, 67, 76, 84, 85, 89, 94, 100, 104, 108, 112, 119, 120, 121, 124, 130, 132, 134, 134, 136, 141, 152, 154, 162, 162, 169, 170, 181, 183, 188, 198, 201, 201, 208, 212, 214, 215, 221, 227, 234, 238, 238, 242, 249, 251, 256, 260, 264, 270, 279, 280, 300, 309, 328, 334, 336, 345, 356, 395, 412, 414, 417, 424, 444, 498, 503], "ζ = 1/2": [32, 34, 37, 46, 51, 57, 63, 65, 84, 84, 85, 85, 95, 96, 101, 105, 109, 114, 121, 122, 126, 127, 129, 131, 135, 140, 140, 153, 156, 160, 160, 170, 172, 180, 180, 190, 197, 200, 204, 206, 211, 213, 220, 220, 226, 229, 234, 242, 248, 249, 252, 257, 257, 264, 274, 275, 282, 306, 306, 326, 328, 336, 348, 355, 393, 410, 414, 418, 428, 444, 498, 503]}, "(0, ζ, 0)": {"ζ = 0": [0, 0, 0, 27, 44, 54, 65, 68, 80, 83, 86, 89, 94, 98, 101, 104, 110, 113, 121, 124, 125, 126, 134, 135, 137, 140, 147, 148, 157, 163, 163, 167, 168, 183, 184, 188, 188, 200, 205, 209, 212, 214, 219, 221, 227, 235, 241, 241, 242, 245, 252, 254, 259, 263, 282, 283, 289, 298, 306, 309, 334, 341, 347, 348, 396, 397, 414, 415, 443, 466, 492, 498], "ζ = 1/4*": [33, 39, 58, 63, 67, 70, 71, 74, 78, 79, 82, 84, 91, 97, 103, 103, 109, 115, 117, 121, 124, 126, 129, 135, 137, 144, 153, 154, 160, 161, 165, 168, 171, 181, 181, 187, 191, 196, 205, 207, 211, 214, 226, 227, 230, 236, 240, 241, 242, 246, 250, 258, 259, 263, 280, 281, 298, 300, 303, 323, 331, 339, 354, 355, 386, 391, 405, 411, 454, 468, 485, 492], "ζ = 1/2": [58, 58, 67, 67, 71, 71, 75, 75, 82, 82, 92, 92, 99, 99, 104, 104, 116, 116, 120, 120, 127, 127, 129, 129, 135, 135, 143, 143, 161, 161, 171, 171, 180, 180, 187, 187, 198, 198, 204, 204, 221, 221, 225, 225, 228, 228, 244, 244, 247, 247, 251, 251, 264, 264, 270, 270, 301, 301, 326, 326, 342, 342, 361, 361, 378, 378, 398, 398, 474, 474, 476, 476]}, "(0, 0, ζ)": {"ζ = 0": [0, 0, 0, 27, 33, 54, 66, 68, 80, 83, 83, 90, 94, 98, 101, 104, 110, 121, 124, 125, 126, 130, 131, 134, 137, 140, 148, 149, 157, 161, 167, 168, 175, 183, 184, 188, 190, 196, 200, 212, 214, 216, 218, 221, 227, 233, 240, 241, 242, 245, 246, 259, 263, 265, 282, 283, 287, 295, 309, 314, 334, 341, 348, 383, 396, 397, 414, 415, 416, 452, 493, 498], "ζ = 1/4*": [21, 22, 26, 38, 44, 53, 67, 72, 73, 80, 82, 92, 97, 97, 104, 105, 113, 119, 121, 126, 126, 129, 131, 135, 135, 137, 149, 151, 161, 161, 163, 168, 179, 182, 184, 184, 192, 198, 199, 206, 209, 217, 219, 225, 228, 229, 239, 241, 241, 246, 249, 258, 265, 266, 280, 282, 290, 295, 307, 315, 335, 340, 347, 384, 391, 399, 413, 413, 417, 454, 489, 503], "ζ = 1/2": [18, 37, 38, 41, 51, 54, 67, 74, 83, 83, 84, 86, 88, 97, 99, 103, 119, 122, 122, 124, 125, 132, 133, 134, 134, 137, 143, 151, 155, 161, 168, 169, 179, 180, 184, 190, 192, 197, 201, 203, 207, 217, 218, 221, 228, 231, 238, 239, 241, 246, 252, 257, 266, 268, 278, 282, 292, 296, 306, 315, 337, 338, 346, 386, 391, 395, 412, 413, 417, 457, 487, 506]}}, "density_of_states": {"bin_width_cm-1": 40, "percent_of_modes": [1, 11, 14, 14, 12, 13, 11, 5, 6, 4, 3, 3, 2]}, "mean_frequency_cm-1": 208, "mean_frequency_by_element_cm-1": {"Ba": 96, "Zn": 187, "Cl": 158, "F": 252}, "debye_temperature_of_the_mean_frequency_K": 398, "widest_gap_cm-1": 0, "zero_point_energy_meV_per_atom": 38.6, "vibrational_free_energy_meV_per_atom": {"50 K": 38, "100 K": 35, "200 K": 18, "298 K": -9, "600 K": -132, "1000 K": -354}, "vibrational_entropy_J_per_K_mol_atoms": {"50 K": 3.2, "100 K": 9.9, "200 K": 21.8, "298 K": 30.3, "600 K": 46.8, "1000 K": 59.4}, "isochoric_heat_capacity_J_per_K_mol_atoms": {"50 K": 6.1, "100 K": 13.5, "200 K": 20.3, "298 K": 22.5, "600 K": 24.3, "1000 K": 24.7}, "isochoric_specific_heat_at_298_K_J_per_g_K": 0.471, "mean_on_site_force_constant_N_per_m": {"Ba": 94, "Zn": 173, "Cl": 59, "F": 85}, "rms_displacement_along_one_axis_at_298_K_Å": null, "rms_displacement_along_one_axis_at_0_K_Å": null, "rms_displacement_by_axis_at_298_K_Å": null}, "ground_state": {"method": "r²SCAN", "program": "dft", "energy_above_hull_meV_per_atom": 0, "magnetic_order": "none"}, "notes_on_the_results": {"notes": ["The zone's boundary is listed only where a wave doubles the cell. The softest mode there has 89% of its kinetic energy on F. F moves furthest.", "The spectrum has no gap wider than 6 cm⁻¹.", "A mode at Γ or on the zone's boundary is too soft, beside the calculation's noise, to be sure of its frequency or that it's real, so the displacements are unsettled and may be far off, and the sums at 50 to 200 K are less sure than the rest."]}, "run_times": {"this_property": ["r²SCAN single point, 43 runs (24 atoms, 32 k-points): 21 to 38 s each on 4 vCPUs (AMD EPYC), summing to 22 min.", "r²SCAN single point, 135 runs (48 atoms, 16 k-points): 13 to 27 s each on 16 vCPUs, summing to 39 min.", "r²SCAN DFPT permittivity and Born charges with their ground state (24 atoms, 24 k-points, further k-points of its own for the field's response): 23 s on 16 vCPUs (AMD EPYC).", "phonopy, phonon spectrum and thermal properties from given force constants (24 atoms): 9 s on 4 vCPUs (AMD EPYC).", "phonopy, phonon density of states from given force constants (24 atoms): 4 s on 4 vCPUs (AMD EPYC).", "phonopy, phonon dispersion from given force constants (24 atoms): 2 s on 4 vCPUs (AMD EPYC).", "Together these used 12 vCPU-hours."]}}